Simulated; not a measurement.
{"formula": "BaCrTeO6", "space_group": "C2", "property": "refractive index and optical absorption", "method": {"name": "r²SCAN by independent particles, moved to HSE06's gap, without excitons, local fields, phonons or spin–orbit coupling", "program": "dft", "known_error": "We have no test on magnets, and in our tests on 54 other crystals with direct gaps over 1.2 eV, it missed the refractive index measured below the gap by 3% on average."}, "notes": ["The onsets share the error of HSE06's gap. In our tests on 44 magnetic insulators of 3d metals, HSE06 missed the measured gap, mostly an edge of absorption, by 0.7 eV on average, and was usually too wide.", "The remaining notes are on the crystal's structure and ground state.", "r²SCAN can choose the wrong magnetic order, or give one to a crystal that really has none."], "caution": "Some of these results are doubtful; see the notes after them.", "structure": {"cell": {"a": 5.215, "b": 8.814, "c": 5.781, "beta": 91.28}, "sites": [["Ba", "2a", 0, 0, 0], ["Cr", "2b", 0, 0.6728, 0.5], ["Te", "2b", 0, 0.3308, 0.5], ["O", "4c", 0.1094, 0.4986, 0.6883], ["O", "4c", 0.1949, 0.1919, 0.6893], ["O", "4c", 0.1955, 0.7982, 0.6893]], "relaxed_in": "r²SCAN", "starting_structure": "a calculated one from the Alexandria database"}, "values": {"refractive_index_at_long_wavelengths": 1.92, "electronic_permittivity": 3.68, "refractive_index_at_589_nm": 1.97, "refractive_index_at_589_nm_by_polarisation": {"at 24° from c": 1.88, "at 12° from b": 1.99, "at 28° from a": 2.04}, "birefringence_at_long_wavelengths": 0.133, "birefringence_at_589_nm": 0.16, "abbe_number": 20, "onset_of_direct_absorption_at_1_per_μm_eV": 2.91, "onset_above_band_gap_eV": 0.02, "onset_of_direct_absorption_at_10_per_μm_eV": 4.36, "direct_absorption_at_589_nm_per_μm": 0, "efficiency_of_an_ideal_solar_cell_0.5_μm_thick_by_direct_absorption_percent": 3.9}, "ground_state": {"method": "r²SCAN", "program": "dft", "energy_above_hull_meV_per_atom": 30, "magnetic_order": "antiferromagnetic"}, "notes_on_the_results": {"notes": ["Every transition is moved up by 1.96 eV, which makes the least direct gap 2.90 eV, as in HSE06. That is also its band gap, to within 0.02 eV.", "The transition across r²SCAN's least direct gap is weak: its Kane energy 2|p|²/m is 0.01 eV, as a mean over polarisations. No transition at that point up to 3.0 eV higher has a mean Kane energy of 1 eV.", "The polarisations' onsets lie close together: their spread, from where one reaches 1 per μm to where all do, is 0.07 eV.", "Up to 10 eV, the mean ε₂, smoothed, has 5 peaks, of which the lowest in energy and the most prominent are 0.49 at 3.0 eV, 1.6 at 4.5 eV, 3.8 at 6.7 eV and 4.1 at 8.1 eV.", "Sunlight (AM1.5G) offers 2.5 mA/cm² above the band gap of 2.89 eV, of which a film 500 nm thick on a mirror, with no reflection at its front, absorbs 1.7. With only the radiative loss of a perfect absorber with that gap, a film's efficiency would be 3.9%. That is as uncertain as the absorption near the edge.", "The shift exceeds the gap that it corrects, so the strength of the absorption near the edge is uncertain. Where that absorption is strong, the index is uncertain too, even at long wavelengths. In a magnet one shift for all transitions is crude, and those within an ion's own shell, which colour many such crystals, are missing. Its magnetic order, with its orbitals, has less symmetry than the given structure, and so adds to any difference between polarisations. Domains, or warmth, would average that part out. If p, d or f levels of Te form a band edge, spin–orbit coupling mixes them, which can brighten a weak or forbidden transition, though not one that parity forbids.", "The remaining notes are on the crystal's structure and ground state.", "Without a U, the gap in r²SCAN of a compound with moments on an open d shell can be several times too narrow."]}, "run_times": {"this_property": ["HSE06 single point with band energies (18 atoms, 36 k-points, bands at 7 k-points, spin-polarised): 98 s on 16 vCPUs (AMD EPYC).", "r²SCAN single point with independent-particle optics, 2 runs (18 atoms, 150 k-points, spin-polarised): 67 s (1 k-point for the optics, 44 empty bands) and 20 min (77 empty bands) on 16 vCPUs (AMD EPYC).", "Together these used 6.0 vCPU-hours."]}}